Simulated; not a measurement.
{"series": "Ions by the loss of F from Mo(NtBu)ₙF, in the gas", "what_changes": "the number of NtBu ligands, n", "about": "These values are gathered from the members' own records, and the series may have further members that aren't given here. A pair of members is compared in the methods that have both. The methods disagree on it if two put it in opposite orders, each by more than any stated margin, and it's otherwise too close to tell if one is within that margin. Signs are counted likewise. A percentage is null where the mean size is within the margin. Agreement between methods doesn't show that they're right.", "quantities": [{"quantity": "the threshold at 0 K of dissociative attachment, with the electron on what is lost, in eV", "methods_and_checks": ["A threshold is the least energy that an electron has to bring for the parts at rest, with no barrier or resonance calculated, and a negative one means that the step gives out energy. Single points in PySCF, in a triple-zeta basis with diffuse functions (quadruple zeta for CCSD(T)), on ωB97X-D3(BJ) structures, with a shared spin–orbit shift and, unless the value is vertical, zero-point energy. A member may never have been made. Each ion has the lowest form that any start reached. Other isomers weren't searched for, and may lie lower. Thresholds of attachment aren't checked against measurements."], "members": [{"member": "e⁻ + MoF → Mo + F⁻", "ωB97M-V": 1.52, "PBE0-D3(BJ)": 1.45, "r²SCAN-D4": 1.54, "B2GP-PLYP-D3(BJ)": 1.48, "CCSD(T)": 1.42}, {"member": "e⁻ + Mo(NtBu)F → Mo(NtBu) + F⁻", "note": "The methods disagree on the spin of Mo(NtBu): the quintet is lower in PBE0-D3(BJ) and r²SCAN-D4, by up to 0.35 eV. The relaxed Mo(NtBu) is taken as the triplet in every method. In the reference determinant of CCSD(T), Mo(NtBu) is a mixture of spins (⟨S²⟩ is 2.23, against 2.00 for a pure triplet), which makes CCSD(T) and B2GP-PLYP-D3(BJ) less sure.", "ωB97M-V": 2.86, "PBE0-D3(BJ)": 3.16, "r²SCAN-D4": 3.38, "B2GP-PLYP-D3(BJ)": 2.88, "CCSD(T)": 2.82}], "agreement": {"margin": 0.05, "all methods": {"on_each_member's_sign": {"agree": 2, "disagree": 0}, "on_each_pair's_order": {"agree": 1, "disagree": 0}}, "PBE0-D3(BJ) against ωB97M-V": {"on_each_member's_sign": {"agree": 2, "disagree": 0}, "on_each_pair's_order": {"agree": 1, "disagree": 0}, "mean_difference": 0.115, "mean_absolute_difference_as_percent_of_the_mean_size": 8.4, "mean_absolute_difference_in_changes_between_members_as_percent_of_their_mean_size": 27.6}, "r²SCAN-D4 against ωB97M-V": {"on_each_member's_sign": {"agree": 2, "disagree": 0}, "on_each_pair's_order": {"agree": 1, "disagree": 0}, "mean_difference": 0.27, "mean_absolute_difference_as_percent_of_the_mean_size": 12.3, "mean_absolute_difference_in_changes_between_members_as_percent_of_their_mean_size": 37.3}, "B2GP-PLYP-D3(BJ) against ωB97M-V": {"on_each_member's_sign": {"agree": 2, "disagree": 0}, "on_each_pair's_order": {"agree": 1, "disagree": 0}, "mean_difference": -0.01, "mean_absolute_difference_as_percent_of_the_mean_size": 1.4, "mean_absolute_difference_in_changes_between_members_as_percent_of_their_mean_size": 4.5}, "CCSD(T) against ωB97M-V": {"on_each_member's_sign": {"agree": 2, "disagree": 0}, "on_each_pair's_order": {"agree": 1, "disagree": 0}, "mean_difference": -0.07, "mean_absolute_difference_as_percent_of_the_mean_size": 3.2, "mean_absolute_difference_in_changes_between_members_as_percent_of_their_mean_size": 4.5}}}, {"quantity": "the threshold at 0 K of dissociative ionisation, in eV", "methods_and_checks": ["A threshold is the least energy that an electron has to bring for the parts at rest, with no barrier or resonance calculated, and a negative one means that the step gives out energy. Single points in PySCF, in a triple-zeta basis with diffuse functions (quadruple zeta for CCSD(T)), on ωB97X-D3(BJ) structures, with a shared spin–orbit shift and, unless the value is vertical, zero-point energy. A member may never have been made. Each ion has the lowest form that any start reached. Other isomers weren't searched for, and may lie lower. The check that follows covers only the members that are marked as within it. On 16 measured thresholds of dissociative ionisation (of halomethanes, three hydrides and three carbonyls), ωB97M-V is off by a mean of 0.25 eV (2.1%), which passes the limit of 3% that was set beforehand, as do its trends."], "members": [{"member": "e⁻ + MoF → Mo⁺ + F + 2 e⁻", "ωB97M-V": 11.77, "PBE0-D3(BJ)": 11.86, "r²SCAN-D4": 12.3, "B2GP-PLYP-D3(BJ)": 11.81, "CCSD(T)": 11.85}, {"member": "e⁻ + Mo(NtBu)F → Mo(NtBu)⁺ + F + 2 e⁻", "note": "In the reference determinant of B2GP-PLYP-D3(BJ), Mo(NtBu)⁺ is a mixture of spins (⟨S²⟩ is 4.16, against 3.75 for a pure quartet), which makes B2GP-PLYP-D3(BJ) less sure.", "ωB97M-V": 12.19, "PBE0-D3(BJ)": 12.03, "r²SCAN-D4": 12.18, "B2GP-PLYP-D3(BJ)": 12.24, "CCSD(T)": 12.2}], "agreement": {"margin": 0.05, "all methods": {"on_each_member's_sign": {"agree": 2, "disagree": 0}, "on_each_pair's_order": {"agree": 0, "disagree": 1}}, "PBE0-D3(BJ) against ωB97M-V": {"on_each_member's_sign": {"agree": 2, "disagree": 0}, "on_each_pair's_order": {"agree": 1, "disagree": 0}, "mean_difference": -0.035, "mean_absolute_difference_as_percent_of_the_mean_size": 1.0, "mean_absolute_difference_in_changes_between_members_as_percent_of_their_mean_size": 59.5}, "r²SCAN-D4 against ωB97M-V": {"on_each_member's_sign": {"agree": 2, "disagree": 0}, "on_each_pair's_order": {"agree": 0, "disagree": 1}, "mean_difference": 0.26, "mean_absolute_difference_as_percent_of_the_mean_size": 2.3, "mean_absolute_difference_in_changes_between_members_as_percent_of_their_mean_size": 128.6}, "B2GP-PLYP-D3(BJ) against ωB97M-V": {"on_each_member's_sign": {"agree": 2, "disagree": 0}, "on_each_pair's_order": {"agree": 1, "disagree": 0}, "mean_difference": 0.045, "mean_absolute_difference_as_percent_of_the_mean_size": 0.4, "mean_absolute_difference_in_changes_between_members_as_percent_of_their_mean_size": 2.4}, "CCSD(T) against ωB97M-V": {"on_each_member's_sign": {"agree": 2, "disagree": 0}, "on_each_pair's_order": {"agree": 1, "disagree": 0}, "mean_difference": 0.045, "mean_absolute_difference_as_percent_of_the_mean_size": 0.4, "mean_absolute_difference_in_changes_between_members_as_percent_of_their_mean_size": 16.7}}}, {"quantity": "the threshold at 0 K of dissociative attachment, with the electron on what remains, in eV", "methods_and_checks": ["A threshold is the least energy that an electron has to bring for the parts at rest, with no barrier or resonance calculated, and a negative one means that the step gives out energy. Single points in PySCF, in a triple-zeta basis with diffuse functions (quadruple zeta for CCSD(T)), on ωB97X-D3(BJ) structures, with a shared spin–orbit shift and, unless the value is vertical, zero-point energy. A member may never have been made. Each ion has the lowest form that any start reached. Other isomers weren't searched for, and may lie lower. Thresholds of attachment aren't checked against measurements."], "members": [{"member": "e⁻ + MoF → Mo⁻ + F", "ωB97M-V": 4.24, "PBE0-D3(BJ)": 4.32, "r²SCAN-D4": 4.5, "B2GP-PLYP-D3(BJ)": 4.27, "CCSD(T)": 4.07}, {"member": "e⁻ + Mo(NtBu)F → Mo(NtBu)⁻ + F", "note": "In the reference determinant of B2GP-PLYP-D3(BJ), Mo(NtBu)⁻ is a mixture of spins (⟨S²⟩ is 4.26, against 3.75 for a pure quartet), which makes B2GP-PLYP-D3(BJ) less sure.", "ωB97M-V": 5.4, "PBE0-D3(BJ)": 5.52, "r²SCAN-D4": 5.65, "B2GP-PLYP-D3(BJ)": 5.62, "CCSD(T)": 5.39}], "agreement": {"margin": 0.05, "all methods": {"on_each_member's_sign": {"agree": 2, "disagree": 0}, "on_each_pair's_order": {"agree": 1, "disagree": 0}}, "PBE0-D3(BJ) against ωB97M-V": {"on_each_member's_sign": {"agree": 2, "disagree": 0}, "on_each_pair's_order": {"agree": 1, "disagree": 0}, "mean_difference": 0.1, "mean_absolute_difference_as_percent_of_the_mean_size": 2.1, "mean_absolute_difference_in_changes_between_members_as_percent_of_their_mean_size": 3.4}, "r²SCAN-D4 against ωB97M-V": {"on_each_member's_sign": {"agree": 2, "disagree": 0}, "on_each_pair's_order": {"agree": 1, "disagree": 0}, "mean_difference": 0.255, "mean_absolute_difference_as_percent_of_the_mean_size": 5.3, "mean_absolute_difference_in_changes_between_members_as_percent_of_their_mean_size": 0.9}, "B2GP-PLYP-D3(BJ) against ωB97M-V": {"on_each_member's_sign": {"agree": 2, "disagree": 0}, "on_each_pair's_order": {"agree": 1, "disagree": 0}, "mean_difference": 0.125, "mean_absolute_difference_as_percent_of_the_mean_size": 2.6, "mean_absolute_difference_in_changes_between_members_as_percent_of_their_mean_size": 16.4}, "CCSD(T) against ωB97M-V": {"on_each_member's_sign": {"agree": 2, "disagree": 0}, "on_each_pair's_order": {"agree": 1, "disagree": 0}, "mean_difference": -0.09, "mean_absolute_difference_as_percent_of_the_mean_size": 1.9, "mean_absolute_difference_in_changes_between_members_as_percent_of_their_mean_size": 13.8}}}]}